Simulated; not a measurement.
{"formula": "NH4AsO2", "space_group": "P2_1/c", "property": "dielectric response", "method": {"name": "r²SCAN perturbation theory for the field, and r²SCAN+rVV10 finite displacements for the vibrations, at 0 K", "program": "dft"}, "notes": ["Harmonic stretches of bonds to H lie several per cent above the real ones.", "Any group that turns in the real crystal, and would add to the static permittivity, is held here in one orientation.", "The indices and the reflectance, at normal incidence, hold well below the gap and above the vibrations, and the polarisability is by Clausius and Mossotti's relation. A single permittivity is a mean over directions, and the single index and the reflectance follow from the mean electronic permittivity. The principal indices are listed lowest first, and the birefringence is their spread.", "Tensors have x along a and y in the plane of a and b, and a Born tensor is that of the atom at its site's listed position, with a row for each direction of the field. An element's sites are numbered in the structure's order.", "The listed frequencies are harmonic, at Γ and transverse, with each degenerate set given once. Stability away from Γ wasn't calculated.", "The remaining notes are on the crystal's structure and ground state.", "The gap in r²SCAN+rVV10 is typically 20 to 30% too narrow, by our tests."], "structure": {"cell": {"a": 5.129, "b": 4.746, "c": 12.138, "beta": 87.51}, "sites": [["N", "4e", 0.2475, 0.2456, 0.4955], ["H", "4e", 0.0922, 0.251, 0.9433], ["H", "4e", 0.2395, 0.063, 0.5438], ["H", "4e", 0.2382, 0.0772, 0.0471], ["H", "4e", 0.422, 0.2502, 0.9493], ["As", "4e", 0.2835, 0.7236, 0.2491], ["O", "4e", 0.2346, 0.7428, 0.6099], ["O", "4e", 0.3823, 0.144, 0.7497]], "relaxed_in": "r²SCAN+rVV10", "starting_structure": "a measured one from the Crystallography Open Database"}, "values": {"static_permittivity": 7.32, "electronic_permittivity": 3.14, "ionic_permittivity": 4.18, "refractive_index": 1.77, "principal_refractive_indices": [1.68, 1.792, 1.842], "birefringence": 0.162, "reflectance_below_the_gap": 0.078, "electronic_polarisability_Å3_per_formula_unit": 7.34, "static_permittivity_tensor": [[8.18, 0, 1.11], [0, 8.33, 0], [1.11, 0, 5.46]], "electronic_permittivity_tensor": [[3.11, 0, 0.17], [0, 3.39, 0], [0.17, 0, 2.93]], "born_charges_e": [{"site": "N", "mean": -1.03, "tensor": [[-0.94, 0, -0.13], [0, -1.09, -0.02], [0.03, 0.02, -1.07]]}, {"site": "H1", "mean": 0.61, "tensor": [[1.06, 0.01, 0.41], [0, 0.24, 0.01], [0.5, 0.01, 0.53]]}, {"site": "H2", "mean": 0.62, "tensor": [[0.23, -0.12, 0.07], [0, 0.98, -0.5], [0.01, -0.67, 0.66]]}, {"site": "H3", "mean": 0.65, "tensor": [[0.23, -0.13, 0.06], [0.01, 1.06, -0.53], [0.01, -0.68, 0.67]]}, {"site": "H4", "mean": 0.5, "tensor": [[0.74, -0.01, -0.34], [0, 0.23, 0.03], [-0.49, 0.02, 0.54]]}, {"site": "As", "mean": 2.53, "tensor": [[2.42, -0.29, 0.55], [0.51, 3.06, -0.11], [0.52, -0.29, 2.1]]}, {"site": "O1", "mean": -1.94, "tensor": [[-1.57, -0.09, -0.74], [0, -1.56, -0.18], [-0.1, -0.04, -2.67]]}, {"site": "O2", "mean": -1.95, "tensor": [[-2.18, -0.89, 0.12], [-1.63, -2.92, 0.14], [-0.48, -0.45, -0.75]]}], "infrared_active_frequencies_cm-1": [65, 84, 95, 124, 131, 179, 185, 217, 242, 274, 299, 330, 341, 364, 390, 432, 515, 562, 563, 575, 587, 588, 626, 682, 683, 767, 772, 1492, 1492, 1508, 1511, 1520, 1523, 1711, 1714, 1716, 1716, 2858, 2859, 2959, 2984, 3094, 3101, 3166, 3224], "permittivity_that_each_adds": [0.0, 0.13, 0.08, 0.09, 0.0, 0.97, 0.07, 0.3, 0.01, 0.36, 0.01, 0.03, 0.06, 0.49, 0.14, 0.14, 0.15, 0.03, 0.04, 0.39, 0.0, 0.0, 0.39, 0.0, 0.0, 0.0, 0.08, 0.01, 0.0, 0.0, 0.01, 0.01, 0.0, 0.0, 0.0, 0.0, 0.0, 0.0, 0.07, 0.02, 0.0, 0.05, 0.0, 0.03, 0.0], "other_optical_frequencies_cm-1": [40, 46, 104, 122, 135, 141, 165, 180, 218, 220, 222, 224, 241, 257, 323, 331, 355, 388, 430, 509, 512, 516, 552, 552, 571, 581, 584, 677, 761, 808, 1440, 1442, 1507, 1507, 1549, 1549, 1762, 1763, 1830, 1831, 2857, 2857, 2939, 2942, 3089, 3090, 3147, 3150], "highest_polar_longitudinal_frequency_cm-1": 3230}, "ground_state": {"method": "r²SCAN+rVV10", "program": "dft", "energy_above_hull_meV_per_atom": 0, "magnetic_order": "none"}, "notes_on_the_results": {"notes": ["Of the 4.18 that the ions add to the mean permittivity, 0.97 comes from the vibration at 179 cm⁻¹ (kinetic energy 47% O, 37% N and 12% H), 0.49 from that at 364 cm⁻¹ (82% O) and 0.39 from that at 626 cm⁻¹ (82% O and 15% As). The lowest vibration that adds 0.1 or more is at 84 cm⁻¹ (47% O, 29% N and 15% As), and adds 0.13. The polar vibrations' mean frequency, weighted by what each adds and taken over inverse squares, is 220 cm⁻¹.", "The lowest optical vibration's kinetic energy is 75% As and 24% O, and the highest one's 92% H.", "The structure's symmetry forbids piezoelectricity.", "The remaining notes are on the crystal's structure and ground state.", "Its volume ends 6% smaller than in the measured structure from which it began. The calculation leaves out thermal and zero-point expansion."], "on_the_method": {"known_error": "In our tests against measurements, in r²SCAN, electronic permittivities of main-group and closed-shell compounds were typically 4% too high (65 crystals), and static ones under 20 were 4% off (85, mostly measured at room temperature), but no tested crystal was molecular or hydrogen-bonded."}}, "run_times": {"this_property": ["r²SCAN+rVV10 finite-difference Γ-point phonons with their ground state (32 atoms, 32 k-points): 2.0 min on 16 vCPUs (AMD EPYC).", "r²SCAN DFPT permittivity and Born charges with their ground state (32 atoms, 32 k-points, further k-points of its own for the field's response): 19 s on 16 vCPUs (Intel Xeon).", "Together these used 37 vCPU-minutes."]}}